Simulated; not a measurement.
{"formula": "C14H15BrINO2", "space_group": "P-1", "property": "Bader charges", "method": {"name": "r²SCAN+rVV10, with Bader's analysis of the density", "program": "our DFT code", "known_error": "In our tests on over 100 crystals, our DFT code's and VASP's mean charges of an element differed by 0.01 e in the median, and by about 0.3 e at most, in perchlorates, where our DFT code's match a calculation with all the electrons."}, "notes": ["Sites are numbered by element in the order of the structure's list, and are given only where an element's atoms differ by 0.05 e or more.", "A Bader charge is not an oxidation state: in a salt it's usually smaller, and in an alloy it also counts how the atoms share the space.", "Our own script averages the atoms' charges, and gives any maximum of the density on a bond between two like atoms of a non-metal or metalloid to those atoms.", "The values leave out spin–orbit coupling.", "The remaining notes are on the crystal's structure and ground state.", "In a crystal of molecules, the gap in r²SCAN+rVV10 was typically 35 to 45% narrower than by G₀W₀ in our tests."], "structure": {"cell": {"a": 7.184, "b": 7.86, "c": 12.768, "alpha": 72.37, "beta": 85.82, "gamma": 87.94}, "sites": [["C", "2i", 0.0023, 0.2929, 0.3577], ["C", "2i", 0.0141, 0.6596, 0.8708], ["C", "2i", 0.0593, 0.7492, 0.3426], ["C", "2i", 0.1001, 0.7015, 0.4512], ["C", "2i", 0.111, 0.1615, 0.6969], ["C", "2i", 0.1384, 0.2563, 0.185], ["C", "2i", 0.1473, 0.2318, 0.2967], ["C", "2i", 0.1503, 0.6189, 0.7], ["C", "2i", 0.1555, 0.5983, 0.8112], ["C", "2i", 0.2186, 0.7102, 0.2703], ["C", "2i", 0.2547, 0.9654, 0.9754], ["C", "2i", 0.2888, 0.6136, 0.4678], ["C", "2i", 0.2825, 0.0212, 0.8518], ["C", "2i", 0.3663, 0.6163, 0.3514], ["H", "2i", 0.022, 0.6444, 0.9574], ["H", "2i", 0.1373, 0.199, 0.5009], ["H", "2i", 0.1308, 0.8842, 1.005], ["H", "2i", 0.1767, 0.6275, 0.221], ["H", "2i", 0.2399, 0.0816, 1.0054], ["H", "2i", 0.2528, 0.209, 0.1406], ["H", "2i", 0.2646, 0.5673, 0.6587], ["H", "2i", 0.2712, 0.8346, 0.2115], ["H", "2i", 0.2777, 0.4774, 0.524], ["H", "2i", 0.3024, 0.9068, 0.8205], ["H", "2i", 0.3784, 0.6869, 0.5045], ["H", "2i", 0.3756, 0.8867, 0.0111], ["H", "2i", 0.3938, 0.4808, 0.348], ["H", "2i", 0.4035, 0.1073, 0.8219], ["H", "2i", 0.4984, 0.6868, 0.3312], ["O", "2i", 0.1176, 0.1193, 0.8071], ["O", "2i", 0.2412, 0.1253, 0.638], ["N", "2i", 0.0182, 0.2641, 0.4691], ["I", "2i", 0.3879, 0.0999, 0.3667], ["Br", "2i", 0.3691, 0.487, 0.8852]], "relaxed_in": "r²SCAN+rVV10", "starting_structure": "a measured one from the Crystallography Open Database"}, "values": {"mean_charges_e": {"C": 0.19, "H": 0.07, "O": -1.2, "N": -1.36, "I": 0.18, "Br": -0.1}, "charges_of_unlike_sites_e": {"C1": 0.48, "C2": 0.02, "C3": 0.03, "C4": 0.46, "C5": 1.52, "C6": 0.02, "C7": -0.25, "C8": 0.04, "C9": -0.12, "C10": 0.04, "C11": 0.0, "C12": 0.01, "C13": 0.45, "C14": 0.01, "H1": 0.08, "H2": 0.49, "H3": 0.03, "H4": 0.02, "H5": 0.01, "H6": 0.07, "H7": 0.09, "H8": 0.0, "H9": 0.04, "H10": 0.05, "H11": 0.03, "H12": 0.02, "H13": 0.01, "H14": 0.03, "H15": 0.02, "O1": -1.14, "O2": -1.25}, "mean_basin_volumes_Å3": {"C": 9.1, "H": 6.1, "O": 15.5, "N": 13.5, "I": 38.9, "Br": 37.1}}, "ground_state": {"method": "r²SCAN+rVV10", "program": "our DFT code", "energy_above_hull_meV_per_atom": 217, "magnetic_order": "none"}, "run_times": {"this_property": ["Our DFT code, r²SCAN+rVV10 single point with Bader charges (68 atoms, 72 k-points): 43 s on 16 vCPUs (AMD EPYC)."]}}